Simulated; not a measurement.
{"formula": "La4IrPtSe2", "space_group": "P2/m", "property": "orbital make-up of the electronic states", "method": {"name": "r²SCAN+rVV10, with Löwdin's projections of the states", "program": "our DFT code", "known_error": "In our tests on 61 crystals, our DFT code and VASP agreed within 0.05 eV on a centre and 1 point on a share nine times in ten, but another choice of orbitals often changes a share by 10 to 60% of itself, and typically moves a centre by 0.1 eV, or by 0.3 for an early metal's d and 0.7 for a metal's p."}, "notes": ["Our DFT code projects the states on free atoms' orbitals, made orthogonal by Löwdin's method, and our own script averages over energy, so counts and shares are approximate.", "A shell's centre is the mean energy of the middle 80% of its filled states, over all its element's atoms, and its marks are the means around their 10% and 90% points. Its count includes its share of the bonds, so a formally empty shell has one too.", "Energies are from the Fermi level, and states are counted down to −12 eV, or −17 for La 5d and Se 4p. A shell may have gaps between its marks, so its centre is a mean and needn't be a level. Weight in a distant band can pull a mark far out, and the centre too.", "Densities of states are of both spins, and are converged to about 5%, except beside narrow peaks and in dips. Those at the Fermi level are averaged over about 0.1 eV, so beside a steep edge they take in its tail.", "The rest of the states lies in shells that aren't named, such as most elements' outer s, or in no orbital, as between the atoms. Most metals' empty p shells aren't projected on, so their neighbours' counts and shares take in part of that weight.", "The d shell of La is wide enough to take in part of the neighbours' states, so its weight in the filled states and at the Fermi level can be too high.", "The f shell of La is empty in the free atom, so its count is mixed in from other states, and its weight in the filled states and at the Fermi level depends much on the projection.", "These states are calculated without spin–orbit coupling, which would split Ir 5d, Pt 5d and Se 4p."], "structure": {"cell": {"a": 7.24, "b": 4.175, "c": 7.736, "beta": 107.86}, "sites": [["La", "2m", 0.2499, 0, 0.7721], ["La", "2n", 0.2375, 0.5, 0.227], ["Ir", "1a", 0, 0, 0], ["Pt", "1e", 0.5, 0.5, 0], ["Se", "1f", 0, 0.5, 0.5], ["Se", "1g", 0.5, 0, 0.5]], "relaxed_in": "r²SCAN+rVV10", "starting_structure": "a calculated one from the Alexandria database"}, "values": {"filled_shells": {"La 5d": {"electrons_per_atom": 2.0, "centre_eV": -2.9, "lower_mark_eV": -5.5, "upper_mark_eV": -0.2}, "La 4f": {"electrons_per_atom": 0.2, "centre_eV": -2.45, "lower_mark_eV": -3.8, "upper_mark_eV": -0.2}, "Ir 5d": {"electrons_per_atom": 8.1, "centre_eV": -2.52, "lower_mark_eV": -3.3, "upper_mark_eV": -2.1}, "Pt 5d": {"electrons_per_atom": 8.9, "centre_eV": -3.69, "lower_mark_eV": -4.2, "upper_mark_eV": -2.9}, "Se 4p": {"electrons_per_atom": 4.6, "centre_eV": -3.61, "lower_mark_eV": -4.5, "upper_mark_eV": -2.5}}, "states_at_the_fermi_level_per_eV_per_atom": 0.7, "mean_states_per_eV_per_atom_in_ranges_from_the_fermi_level": {"−1.5 to 0 eV": 0.25, "−0.3 to 0 eV": 0.69, "0 to 0.3 eV": 0.48, "0 to 1.5 eV": 0.78}, "shares_at_the_fermi_level_percent": {"La 5d": 61, "Se 4p": 7, "La 4f": 7, "Ir 5d": 2, "Pt 5d": 1, "the rest": 21}, "states_at_the_fermi_level_per_eV_per_atom_of_its_element": {"La 5d": 0.86, "La 4f": 0.097, "Ir 5d": 0.13, "Pt 5d": 0.074, "Se 4p": 0.2}}, "ground_state": {"method": "r²SCAN+rVV10", "program": "our DFT code", "energy_above_hull_meV_per_atom": 43, "magnetic_order": "none"}, "notes_on_the_results": {"notes": ["Within 1.5 eV of the Fermi level the density of states, per eV and atom and averaged over about 0.1 eV, is highest (1.52) at +1.20 eV. It stays above half of that from +1.02 to +1.38 eV. Unaveraged, it is under 0.002, as in a gap or a very light band, from about −1.86 to −1.21 eV."]}, "run_times": {"this_property": ["Our DFT code, r²SCAN+rVV10 single point with density of states (8 atoms, 225 k-points, 1,440-point k-mesh for the density of states): 34 s on 16 vCPUs (AMD EPYC)."]}}